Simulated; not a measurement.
{"formula": "Sr(AsF3)(AsF6)2", "space_group": "P2_12_12_1", "property": "refractive index and optical absorption", "method": {"name": "r²SCAN by independent particles, moved to HSE06's gap, without excitons, local fields, phonons or spin–orbit coupling", "program": "dft", "known_error": "In our tests on 54 crystals with direct gaps over 1.2 eV, it missed the refractive index measured below the gap by 3% on average, while Abbe numbers were about a quarter too high, and absorption near the edge was often only half the measured."}, "notes": ["The onsets rest on HSE06's gap, which is too narrow in such halides, and leave out excitons, which lower a real edge and so take back part of that error. In our tests on five, that gap lay from 1.5 eV under the measured edge of absorption to 0.3 above it.", "Coordinates of k are in the reciprocal axes of the conventional cell.", "The remaining notes are on the crystal's structure and ground state.", "The gap of a halide in r²SCAN is typically 25 to 35% too narrow, by our tests."], "caution": "The crystal's structure or ground state is in some doubt; see the notes after the results.", "structure": {"cell": {"a": 10.161, "b": 10.685, "c": 11.488}, "sites": [["Sr", "4a", 0.0021, 0.1353, 0.3694], ["As", "4a", 0.0452, 0.2588, 0.0193], ["As", "4a", 0.2389, 0.062, 0.6524], ["As", "4a", 0.2454, 0.5563, 0.849], ["F", "4a", -0.0109, 0.2051, 0.1561], ["F", "4a", 0.0113, 0.9104, 0.4469], ["F", "4a", 0.1441, 0.1411, 0.547], ["F", "4a", 0.128, 0.6093, 0.7556], ["F", "4a", 0.1205, 0.9505, 0.6709], ["F", "4a", 0.1559, 0.6172, 0.9677], ["F", "4a", 0.1676, 0.4132, 0.8611], ["F", "4a", 0.1751, 0.1544, 0.7599], ["F", "4a", 0.1588, 1.0127, 0.255], ["F", "4a", 0.1335, 0.4904, 0.4438], ["F", "4a", 0.1607, 0.5009, 0.2313], ["F", "4a", 0.1355, 0.8251, 0.1324], ["F", "4a", 0.1725, 0.2985, 0.3362], ["F", "4a", 0.1877, 1.0236, 0.0423], ["F", "4a", 0.2014, 0.2858, 0.0694]], "relaxed_in": "r²SCAN", "starting_structure": "a guess, made by putting other elements into another crystal's structure, and relaxing or resizing it with learned potentials"}, "values": {"refractive_index_at_long_wavelengths": 1.4, "electronic_permittivity": 1.95, "refractive_index_at_589_nm": 1.41, "refractive_index_at_589_nm_by_polarisation": {"along a": 1.41, "along b": 1.41, "along c": 1.4}, "birefringence_at_long_wavelengths": 0.01, "birefringence_at_589_nm": 0.011, "abbe_number": 76, "onset_of_direct_absorption_at_1_per_μm_eV": 7.38, "onset_above_band_gap_eV": 0.05, "onset_of_direct_absorption_at_10_per_μm_eV": 7.46, "direct_absorption_at_589_nm_per_μm": 0, "efficiency_of_an_ideal_solar_cell_0.5_μm_thick_by_direct_absorption_percent": 0.0}, "ground_state": {"method": "r²SCAN", "program": "dft", "energy_above_hull_meV_per_atom": 0, "magnetic_order": "none"}, "notes_on_the_results": {"notes": ["Every transition is moved up by 1.06 eV, which makes the least direct gap 7.33 eV, as in HSE06. That is also its band gap.", "The transition across r²SCAN's least direct gap, at a point near k = (0, 0.24, 0), is weak: its Kane energy 2|p|²/m is 0.02 eV, as a mean over polarisations (0.01 along a, 0.05 along b and 0.01 along c). That is summed over the 2 transitions within about 0.03 eV of the lowest. The first transition at that point whose mean Kane energy is 1 eV or more lies 1.16 eV higher.", "The polarisations' onsets lie close together: their spread, from where one reaches 1 per μm to where all do, is 0.02 eV.", "Up to 14 eV, the mean ε₂, smoothed by 0.1 eV, has peaks of 0.52 at 7.7 eV, 2.0 at 8.8 eV, 0.92 at 10.3 eV and 2.9 at 12.9 eV.", "The remaining notes are on the crystal's structure and ground state.", "The crystal's relaxation moved far from the starting structure."]}, "run_times": {"this_property": ["HSE06 single point with band energies (76 atoms, 4 k-points, bands at 5 k-points): 1.7 min on 32 vCPUs (Intel Xeon).", "r²SCAN single point with independent-particle optics (76 atoms, 3×3×3 k-mesh, 610 bands, k·p interpolation between the k-points): 4.0 min on 16 vCPUs (Intel Xeon).", "r²SCAN single point with independent-particle optics (76 atoms, 3×3×3 k-mesh, 1 k-point for the optics, 188 empty bands): 3.2 min on 16 vCPUs (Intel Xeon).", "Together these used 2.8 vCPU-hours."]}}